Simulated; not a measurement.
{"formula": "K2CaHgF6", "space_group": "P2_1/c", "property": "spin–orbit splittings at the band edges", "method": {"name": "r²SCAN with spin–orbit coupling", "program": "dft", "known_error": "In our tests on 11 semiconductors with no atom heavier than tellurium, r²SCAN's split-off energies were typically 5% under the measured ones (in Carrier and Wei, arXiv:cond-mat/0403409), while its gaps are usually too narrow, and its spin splittings have had only one test against measurement (Sakano et al., arXiv:1205.3005)."}, "notes": ["The bands, and so the gap, were made self-consistent with spin–orbit coupling, with no atom moved.", "The crystal has an inversion, which with time reversal keeps every level twofold, so no band's spins are split.", "Coordinates of k are in the reciprocal axes of the conventional cell.", "The remaining notes are on the crystal's structure and ground state.", "The gap of a halide in r²SCAN is typically 25 to 35% too narrow, by our tests.", "With spin–orbit coupling a gap in r²SCAN is usually too narrow, so it needn't be nearer the real one than the gap without."], "values": {"r²SCAN_gap_without_the_coupling_eV": 3.94, "r²SCAN_gap_with_the_coupling_eV": 3.82, "valence_top_at": "zone-boundary point k = (0.5, 0, 0)", "conduction_bottom_at": "Γ", "valence_spin_splitting_meV": 0, "valence_spin_splitting_coefficient_α_eV_Å": 0, "conduction_spin_splitting_meV": 0, "conduction_spin_splitting_coefficient_α_eV_Å": 0}, "structure": {"cell": {"a": 6.139, "b": 6.306, "c": 10.649, "beta": 125.02}, "sites": [["K", "4e", 0.2647, 0.0491, 0.7504], ["Ca", "2a", 0, 0, 0], ["Hg", "2d", 0.5, 0, 0.5], ["F", "4e", 0.1533, 0.0354, 0.2466], ["F", "4e", 0.2525, 0.7123, 0.0513], ["F", "4e", 0.3389, 0.2034, 0.048]], "relaxed_in": "r²SCAN", "starting_structure": "a calculated one from the Alexandria database"}, "ground_state": {"method": "r²SCAN", "program": "dft", "energy_above_hull_meV_per_atom": 18, "magnetic_order": "none"}, "notes_on_the_results": {"notes": ["Without the coupling, neither edge is a threefold level that lies clear of the other bands, so no split-off energy is given."]}, "run_times": {"this_property": ["r²SCAN+SOC single point with band energies (20 atoms, 36 k-points, with a search for the band edges over many further k-points): 30 s on 16 vCPUs (Intel Xeon)."]}}